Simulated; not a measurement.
{"title": "Sn dissolved in RhAl", "series": ["Guests in RhAl, on the Al site", "Guests in RhAl, on the Rh site", "Sn in intermetallic compounds, on a host atom's site"], "method": "Plane-wave PAW DFT in our DFT code, in a neutral periodic cell of the ideal crystal, of fixed size, at 0 K, with no zero-point energy or spin–orbit coupling. The learned potential PET-OMat-S 1.0 proposed starting structures, and gives none of the values. r²SCAN relaxed them with quicker settings: a 2×2×2 k-mesh, a smearing of 0.2 eV, coarser grids, larger cores for a host's late metals, and plane waves that fade out around 390 eV. r²SCAN's energies are single points at those structures, on a 8×8×8 mesh (interpolated from a coarser one) with that cutoff at 450 eV and a search for lower electronic and magnetic states, and are extrapolated from a smearing of 0.1 eV to none. PBEsol, RPBE and optB86b-vdW gave single points on the coarse mesh, with spin only where r²SCAN has moments and with those structures stretched to each one's own lattice, and take r²SCAN's correction for the mesh.", "definitions": "A solution energy is that of putting one guest atom in the crystal, and is positive where that costs energy. The guest comes from white (β) Sn. A removed host atom goes to a reservoir at either of two limits. Each is where the host meets that pure element (face-centred cubic Rh; face-centred cubic Al) or, if that comes first, where the other element's vacancies cost nothing. Each method has its own limits, which are named as in r²SCAN. These are outer bounds, which ignore antisites, the host's other compounds and any that the guest would form. A relaxation volume is by how much the defect would swell a free crystal, from the cell's pressure. The strain energy is roughly what that swelling would take off the solution energy, and hasn't been taken off. A route's highest saddle includes the making of any vacancy, and so is its activation energy in equilibrium, along its easiest direction. Routes and sites that aren't listed aren't compared, and may be lower.", "known_errors": "These solution energies haven't been checked against measurements. In compounds, activation energies were on average 51% off the measured ones, and 9 of 10 were too high. That misses our mark for the values. In tests, a final mesh 1.6 times as dense moved 9 solution energies by 0.03 eV on average (0.9% of their size, and 0.06 eV at most). Cells of twice the size moved 15 solution energies by 0.05 eV on average (1.4% of their size, and 0.19 eV at most). VASP in our DFT code's place moved 9 solution energies by 0.01 eV on average (0.3% of their size, and 0.03 eV at most).", "doubts": ["Some of these results are doubtful; see the notes after them."], "host": {"name": "RhAl", "structure": "CsCl type", "space_group": "Pm-3m (221)", "r²SCAN lattice constants, Å": [2.979, 2.979, 2.979], "r²SCAN bulk modulus, GPa": 213, "supercell": "108 sites, at least 12.64 Å from their images", "formation energy, eV per atom": {"r²SCAN": -1.16, "PBEsol": -1.09, "RPBE": -1.06, "optB86b-vdW": -1.07}, "r²SCAN mean Bader charges, e": {"Rh": -2.15, "Al": 2.15}, "r²SCAN chemical potentials, in eV from the pure elements'": {"Rh-rich (where Al vacancies cost nothing)": {"Rh": -0.2, "Al": -2.13}, "Al-rich (where Rh vacancies cost nothing)": {"Rh": -1.98, "Al": -0.34}}}, "sites": {"on the Rh site": {"solution energy, eV": {"against pure Rh": {"r²SCAN": 5.12, "PBEsol": 4.79, "RPBE": 4.71, "optB86b-vdW": 4.84}, "Rh-rich (where Al vacancies cost nothing)": {"r²SCAN": 4.92, "PBEsol": 4.79, "RPBE": 4.47, "optB86b-vdW": 4.72}, "Al-rich (where Rh vacancies cost nothing)": {"r²SCAN": 3.14, "PBEsol": 2.85, "RPBE": 2.89, "optB86b-vdW": 2.99}}, "agreement": "r²SCAN, PBEsol, RPBE and optB86b-vdW put its value against pure Rh from 4.71 to 5.12 eV, a spread of 8% of r²SCAN's value.", "in r²SCAN": {"guest's nearest atoms' distances, Å": {"Al": [2.72, 2.72, 2.72, 2.72, 2.72, 2.72, 2.72, 2.72], "Rh": [2.96, 2.96, 2.96, 2.97, 2.97, 2.97]}, "guest's Bader charge, e": -0.7, "guest's Bader volume, Å³": 20.5, "guest's moment, μB": 0.0, "relaxation volume, Å³": 12.0, "those distances in the perfect crystal, Å": {"Al": [2.58, 2.58, 2.58, 2.58, 2.58, 2.58, 2.58, 2.58], "Rh": [2.98, 2.98, 2.98, 2.98, 2.98, 2.98]}, "guest's distance from the site, Å": 0.0, "largest move of a host atom, Å": 0.14, "strain energy of the fixed cell, eV": 0.07, "atoms around the guest (x y z from it, Å)": "Al -1.57 -1.57 -1.57; Al -1.57 -1.57 1.57; Al 1.57 -1.57 -1.57; Al 1.57 -1.57 1.57; Al -1.57 1.57 1.57; Al -1.57 1.57 -1.57; Al 1.57 1.57 1.57; Al 1.57 1.57 -1.57; Rh 0.00 -2.96 0.00; Rh -2.96 0.00 0.00; Rh 2.96 0.00 0.00; Rh 0.00 2.97 0.00; Rh 0.00 0.00 2.97; Rh 0.00 0.00 -2.97"}}, "on the Al site": {"solution energy, eV": {"against pure Al": {"r²SCAN": 2.35, "PBEsol": 2.2, "RPBE": 2.24, "optB86b-vdW": 2.29}, "Rh-rich (where Al vacancies cost nothing)": {"r²SCAN": 0.22, "PBEsol": 0.03, "RPBE": 0.35, "optB86b-vdW": 0.27}, "Al-rich (where Rh vacancies cost nothing)": {"r²SCAN": 2.01, "PBEsol": 1.96, "RPBE": 1.94, "optB86b-vdW": 2.0}}, "agreement": "r²SCAN, PBEsol, RPBE and optB86b-vdW put its value against pure Al from 2.20 to 2.35 eV, a spread of 6% of r²SCAN's value.", "in r²SCAN": {"guest's nearest atoms' distances, Å": {"Rh": [2.63, 2.63, 2.63, 2.63, 2.63, 2.63, 2.63, 2.63], "Al": [3.02, 3.02, 3.02, 3.02, 3.02, 3.02]}, "guest's Bader charge, e": 0.73, "guest's Bader volume, Å³": 13.9, "guest's moment, μB": 0.0, "relaxation volume, Å³": 8.0, "those distances in the perfect crystal, Å": {"Rh": [2.58, 2.58, 2.58, 2.58, 2.58, 2.58, 2.58, 2.58], "Al": [2.98, 2.98, 2.98, 2.98, 2.98, 2.98]}, "guest's distance from the site, Å": 0.0, "largest move of a host atom, Å": 0.05, "strain energy of the fixed cell, eV": 0.03, "atoms around the guest (x y z from it, Å)": "Rh -1.52 1.52 1.52; Rh 1.52 -1.52 -1.52; Rh -1.52 -1.52 1.52; Rh 1.52 1.52 -1.52; Rh 1.52 -1.52 1.52; Rh -1.52 -1.52 -1.52; Rh -1.52 1.52 -1.52; Rh 1.52 1.52 1.52; Al 0.00 0.00 3.02; Al 3.02 0.00 0.00; Al 0.00 3.02 0.00; Al 0.00 -3.02 0.00; Al 0.00 0.00 -3.02; Al -3.02 0.00 0.00"}}}, "compared": {"Rh-rich (where Al vacancies cost nothing)": {"lowest of these sites": {"r²SCAN": "Al site", "PBEsol": "Al site", "RPBE": "Al site", "optB86b-vdW": "Al site"}, "each route's highest saddle over the guest on its lowest site, or in a pair with a vacancy where that lies lower, eV": {"by Rh vacancies": {"r²SCAN": 10.04, "PBEsol": 10.12, "RPBE": 8.84, "optB86b-vdW": 9.46}, "by Al vacancies": {"r²SCAN": 2.39, "PBEsol": 2.26, "RPBE": 2.01, "optB86b-vdW": 2.1}}, "such a pair's depth under the lowest site, with its vacancy paid for and with no clusters, eV": {"on Al sites": {"r²SCAN": 0.46, "PBEsol": 0.37, "RPBE": 0.4, "optB86b-vdW": 0.41}}, "lowest of these routes": {"r²SCAN": "by Al vacancies", "PBEsol": "by Al vacancies", "RPBE": "by Al vacancies", "optB86b-vdW": "by Al vacancies"}}, "Al-rich (where Rh vacancies cost nothing)": {"lowest of these sites": {"r²SCAN": "Al site", "PBEsol": "Al site", "RPBE": "Al site", "optB86b-vdW": "Al site"}, "each route's highest saddle over the guest on its lowest site, eV": {"by Rh vacancies": {"r²SCAN": 4.24, "PBEsol": 3.94, "RPBE": 3.68, "optB86b-vdW": 3.85}, "by Al vacancies": {"r²SCAN": 3.71, "PBEsol": 3.82, "RPBE": 3.2, "optB86b-vdW": 3.42}}, "lowest of these routes": {"r²SCAN": "by Al vacancies", "PBEsol": "by Al vacancies", "RPBE": "by Al vacancies", "optB86b-vdW": "by Al vacancies"}}}, "notes_on_the_results": {"doubts": ["In r²SCAN the guest and a vacancy on the Rh sites still attract by 0.33 eV when 5.16 Å apart. If that comes from the cell's size, that site's solution, binding and activation energies are off by up to as much.", "The route by Rh vacancies has doubts, which its own record lists."]}, "run_times": ["r²SCAN relaxation of the perfect supercell, in our DFT code (108 atoms): 87 s on 16 vCPUs (AMD EPYC).", "r²SCAN single points at the full cutoff, on the fine mesh with a search for lower electronic states, and on the coarse mesh, in our DFT code, 3 runs (108 atoms): 43 to 45 s each on one H100.", "single points in PBEsol, RPBE, optB86b-vdW, in our DFT code, 3 runs (108 atoms): 10 to 11 s each on one H100.", "relaxations of a reference crystal or molecule in each functional, in our DFT code, 8 runs (1 to 4 atoms): 5 to 54 s each on 8 vCPUs (AMD EPYC).", "a search for single sites' forms with the learned potential PET-OMat-S 1.0, which only proposes structures, 2 runs (108 atoms): 46 to 49 s each on 4 vCPUs (AMD EPYC).", "r²SCAN relaxations of one site, in our DFT code, 2 runs (108 atoms): 43 to 55 s each on 8 vCPUs (Intel Xeon 6975P-C)."]}